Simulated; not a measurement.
{"material": "amorphous Hf₉₀La₁₀ oxide", "family": "amorphous high-κ oxides", "design": {"base": "Hf", "second": "La", "second_percent": 10, "third": null, "third_percent": 0, "fourth": null, "fourth_percent": 0, "nitrogen": 0}, "nominal_atomic_percent": {"Hf": 30.51, "La": 3.39, "O": 66.1}, "method": "The learned potential PET-MAD-S 1.6 cooled 6 melts of about 100 atoms (starting temperature 4300 to 4500 K) at 94 to 99 K/ps, with its pressure corrected to DFT's, to 45% of their starting temperature, and then to 300 K in a few ps. r²SCAN+rVV10 then relaxed each glass's atoms and volume at 0 K. Springs kept the hot anions from pairing. So fast a quench leaves more disorder than a real glass has, and the composition may really crystallise or unmix. VASP then calculated the cells in r²SCAN+rVV10 at one k-point, without spin. A cell counts as relaxed if no force is over 0.15 eV/Å. A learned potential proposes how the ions follow a strain or a field, and directions in which it slides are pinned. That can leave one cell's modulus a fifth too high. The moduli are Voigt's averages, an upper bound. Neighbours are counted within 1.32 times the cation's usual distance to its three nearest anions, and their means are over the cations. The mean bond length averages each kind of bond's median. The formation energy is from the elements' crystals and molecules, whose runs had their own cutoff and k-meshes, with no correction. The electrons' responses are plain r²SCAN's. The spectrum is of independent electrons on a finer mesh, with the empty bands raised by HSE06's shift. Tauc's line is fitted where α is 30,000 to 200,000 per cm, and no gap is given where it ends well below the cells' lowest transitions. The index is at 633 nm, from ε∞ in a finite field, with that spectrum's dispersion.", "check_against_measurements": {"summary": "Against measurements on dense films and bulk glasses of oxides and oxynitrides, this method's mean error, and its root-mean-square error in a change, were: density 1% low and 5% (45 cases); Young's modulus 18% low and 21% (29 cases); index 1% high and 3% (34 cases); dielectric constant κ 3% low and 37% (76 cases); Tauc gap 13% low and 23% (31 cases, and 1 with no value). Over amorphous materials of all sorts, they were 1% high and 2% for 50 bond lengths, and 1% high and 13% for 53 coordination numbers. No formation energy or thermal conductivity was compared.", "properties": {"density": {"bar": "met", "least_change_taken_as_resolved": "12%"}, "Young's modulus": {"bar": "missed, with an error in a change of 21% (23% among films), against a bar of 11% and 64% for predicting no change", "least_change_taken_as_resolved": "26%"}, "refractive index": {"bar": "missed, with an error in a change of 4.1% among films, against a bar of 3.5% and 19% for predicting no change", "least_change_taken_as_resolved": "7%"}, "dielectric constant κ": {"bar": "missed, with an error in a change of 37% (45% among films), against a bar of 15% and 90% for predicting no change", "least_change_taken_as_resolved": "57%"}, "Tauc gap": {"bar": "missed, with an error in a change of 23%, against a bar of 9% and 39% for predicting no change", "least_change_taken_as_resolved": "26%"}, "mean bond length": {"bar": "missed, with an error in a change of 2.7% among films, against a bar of 2% and 22% for predicting no change", "least_change_taken_as_resolved": "4%"}, "mean coordination number": {"bar": "missed, with an error in a change of 13% (15% among films), against a bar of 10% and 69% for predicting no change", "least_change_taken_as_resolved": "17%"}}}, "density_g_per_cm3": {"mean": 9.076, "standard_error": 0.067, "cells": 6}, "youngs_modulus_gpa": {"mean": 138.279, "standard_error": 4.195, "cells": 6}, "refractive_index": {"mean": 2.078, "standard_error": 0.003, "cells": 4}, "static_dielectric_constant": {"mean": 19.429, "standard_error": 0.19, "cells": 4}, "tauc_gap_ev": {"mean": 5.558, "standard_error": 0.043, "cells": 4}, "mean_coordination": {"mean": 6.448, "standard_error": 0.038, "cells": 6}, "mean_bond_length_angstrom": {"mean": 2.145, "standard_error": 0.006, "cells": 6}, "formation_energy_ev_per_atom": {"mean": -3.739, "standard_error": 0.005, "cells": 6}, "reuss_lower_bound_on_youngs_modulus_gpa": 117.987, "neighbours": {"Hf": {"O": {"number": 6.333, "median_distance_angstrom": 2.101}}, "La": {"O": {"number": 7.5, "median_distance_angstrom": 2.49}}, "O": {"Hf": {"number": 2.927, "median_distance_angstrom": 2.101}, "La": {"number": 0.379, "median_distance_angstrom": 2.49}}}, "spectrum": {"note": "Near and below the gap it includes the defect states that so fast a quench leaves.", "photon_energy_ev": [4.6, 5.1, 5.6, 6.1, 6.6, 7.1, 7.6, 8.1, 8.6], "epsilon_2": [0.0, 0.0, 0.027, 0.451, 1.556, 3.236, 4.587, 5.236, 5.396]}, "notes_on_the_results": {"remarks": ["HSE06's highest filled and lowest empty levels at Γ, which may be a defect's, lie 5.48, 5.64, 5.58, 5.47 eV apart in the cells. It puts the six levels on each side of the gap 1.13 eV further apart, on average, than r²SCAN does.", "Tauc's line is fitted to the cells' mean r²SCAN spectrum of independent electrons, raised by that much, where α is 30,000 to 200,000 cm⁻¹. α first reaches 10,000 cm⁻¹ at 5.80 eV and 100,000 cm⁻¹ at 6.35 eV.", "The cells' own indices are 2.081, 2.083, 2.069, 2.080, and those cells' mean density is 9.019 g/cm³."]}, "run_times": ["melt and quench on the learned potential PET-MAD-S 1.6, 3 runs (100 atoms): 3,372 to 4,160 s each on 4 vCPUs (Intel Xeon).", "r²SCAN+rVV10 relaxation in VASP, 6 runs (98 to 103 atoms): 392 to 851 s each on 16 vCPUs (AMD EPYC, Intel Xeon).", "r²SCAN response to a field in VASP, 4 runs (98 to 100 atoms): 1,758 to 3,308 s each on 16 vCPUs (AMD EPYC).", "r²SCAN+rVV10 force constants in VASP, 4 runs (98 to 100 atoms): 791 to 1,773 s each on 16 vCPUs (AMD EPYC, Intel Xeon).", "r²SCAN+rVV10 elastic constants in VASP, 6 runs (98 to 103 atoms): 1,070 to 2,668 s each on 16 vCPUs (AMD EPYC, Intel Xeon).", "HSE06 levels in VASP, 4 runs (98 to 100 atoms): 234 to 376 s each on 16 vCPUs (AMD EPYC, Intel Xeon).", "r²SCAN optical spectrum in VASP, 4 runs (98 to 100 atoms): 678 to 1,251 s each on 16 vCPUs (AMD EPYC, Intel Xeon).", "melt and quench on the learned potential PET-MAD-S 1.6 (with VASP's single points, to correct its pressure), 3 runs (98 to 103 atoms): 6,400 to 6,987 s each on 4 vCPUs (AMD EPYC)."]}